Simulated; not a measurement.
{"material": "amorphous Hf₈₂Sc₁₃Mg₅ oxide", "nominal_atomic_percent": {"Hf": 28.42, "Mg": 1.73, "O": 65.34, "Sc": 4.51}, "how_its_cells_were_made": "The learned potential PET-MAD-S 1.6 cooled 6 melts of about 99 atoms (starting temperature 4100 to 4500 K) at 96 to 290 K/ps, with its pressure corrected to DFT's, to 45% of their starting temperature, and then to 300 K in a few ps. VASP, in r²SCAN+rVV10 without spin, then relaxed each glass's atoms and volume at 0 K. Springs kept the hot anions from pairing. So fast a quench leaves more disorder than a real glass has, and the composition may really crystallise or unmix.", "cell": "Number 3 of 6. One cell's values scatter about the glass's.", "atoms_in_the_cell": {"Hf": 28, "Mg": 1, "O": 66, "Sc": 6}, "structure": {"method": "A learned potential's quench, last relaxed in r²SCAN+rVV10 by our DFT code.", "cubic_cell_side_angstrom": 10.661, "positions_angstrom": {"Hf": [[3.63, 6.0, 4.31], [3.73, 10.55, 1.12], [6.09, 1.82, 3.18], [6.33, 8.67, 4.36], [3.99, 1.16, 8.84], [9.14, 7.15, 4.94], [7.86, 8.36, 7.71], [3.17, 3.27, 2.81], [1.83, 3.38, 10.59], [5.02, 7.55, 1.57], [6.72, 4.91, 2.82], [7.39, 2.77, 8.13], [1.22, 8.7, 3.44], [0.05, 9.53, 6.64], [3.17, 8.53, 6.46], [6.0, 5.76, 7.02], [10.1, 8.37, 0.24], [6.24, 0.48, 6.2], [7.96, 6.07, 10.32], [0.27, 1.78, 3.19], [3.11, 4.41, 7.24], [2.22, 6.56, 0.57], [10.05, 0.94, 9.0], [8.56, 10.44, 2.65], [8.88, 3.29, 5.37], [10.57, 4.35, 8.06], [10.01, 5.36, 2.33], [4.98, 4.49, 10.44]], "Mg": [[0.84, 5.06, 5.1]], "O": [[5.79, 1.54, 7.94], [3.66, 9.81, 8.21], [7.33, 4.28, 6.8], [4.19, 1.45, 2.45], [0.14, 6.54, 3.87], [7.37, 3.22, 3.92], [2.56, 0.59, 10.29], [9.11, 6.83, 1.17], [4.79, 4.71, 8.4], [7.13, 7.08, 5.89], [2.22, 1.96, 4.21], [8.62, 9.63, 0.89], [1.85, 4.75, 8.91], [4.8, 4.31, 3.4], [0.86, 7.83, 1.7], [5.01, 1.52, 4.91], [8.13, 1.43, 9.69], [7.34, 9.48, 6.03], [5.64, 6.81, 3.53], [8.42, 4.45, 1.39], [9.25, 1.74, 2.1], [1.48, 8.52, 7.53], [9.41, 2.74, 7.6], [9.78, 5.06, 6.15], [2.83, 7.95, 4.53], [2.24, 4.71, 3.78], [10.42, 8.84, 4.81], [6.17, 8.42, 0.18], [1.55, 2.47, 1.71], [3.21, 2.28, 7.28], [10.27, 3.76, 3.69], [8.16, 8.49, 3.56], [4.75, 9.64, 5.48], [9.31, 5.17, 9.25], [7.0, 0.83, 1.59], [6.08, 3.26, 1.52], [0.88, 0.54, 7.72], [0.15, 10.17, 10.15], [1.26, 3.68, 6.52], [3.27, 6.82, 2.29], [8.34, 5.69, 3.72], [3.45, 8.73, 0.23], [6.71, 6.76, 8.69], [2.0, 10.26, 5.54], [6.99, 0.16, 4.02], [4.59, 7.41, 7.28], [5.15, 9.29, 2.63], [9.17, 10.13, 7.86], [3.74, 2.88, 9.93], [3.29, 4.45, 1.07], [6.22, 5.86, 1.03], [10.6, 10.41, 2.93], [7.66, 1.8, 6.21], [6.93, 3.95, 9.78], [2.51, 10.08, 2.68], [4.61, 4.96, 5.84], [0.83, 5.05, 0.9], [4.15, 6.45, 10.34], [2.4, 6.02, 6.11], [0.24, 2.72, 9.6], [9.59, 7.76, 6.84], [6.46, 9.57, 8.53], [8.79, 7.85, 9.51], [5.14, 0.43, 10.42], [10.27, 1.68, 5.16], [1.13, 7.63, 9.91]], "Sc": [[5.0, 8.23, 9.17], [7.86, 2.61, 0.76], [1.53, 1.71, 6.17], [6.98, 10.26, 10.44], [3.51, 0.23, 4.26], [1.92, 9.43, 9.37]]}}, "density": {"method": "The volume that VASP's r²SCAN+rVV10 gave after the learned potential's quench.", "known_error": "It was 4% from the measured density (root mean square) in 45 oxide glasses and dense films.", "g_per_cm3": 8.7}, "thermal_conductivity": {"method": "Calculated by the harmonic theory of Allen and Feldman, in r²SCAN+rVV10 without spin, by our plane-wave PAW DFT code. That relaxed the cell's atoms again at its volume, to 0.003 eV/Å, and found its force constants by perturbation theory, at 500 eV and Γ. They were interpolated to 4×4×4 wavevectors, with the long-ranged forces of the Born charges. A mode's diffusivity sums its couplings to the others by the heat flux, and we gave that sum's delta function a Gaussian's standard deviation of 1.2 meV, which is four spacings of the lower half of the modes. The modes have Bose–Einstein statistics, and the structure is frozen at every temperature. Anharmonicity, the long free paths of sound waves, any electrons' heat and a film's interfaces are left out.", "known_error": "It usually reads low, and it failed its check on films. For about 55 bulk oxide glasses at room temperature, it gave a median 0.8 of the measured value, and 0.65 to 1.1 for eight in ten. About a quarter of those were measured as diffusivities, which we multiplied by our own heat capacities. For 19 oxide and nitride films the median was 0.8 too, but that range was 0.5 to 1.6, and it predicted the changes between one laboratory's films no better than assuming none. In–Zn and In–Ga–Zn oxides read 0.45 to 0.75, and no oxide of Hf or Zr could be checked. Other temperatures are nearly unchecked, and the cold values can be much lower still, as Si₃N₄'s was at 100 K.", "at_300_k_w_per_m_k": 0.848, "along_x_y_and_z_at_300_k_w_per_m_k": [0.872, 0.802, 0.869], "by_temperature_w_per_m_k": {"100 K": 0.391, "150 K": 0.559, "200 K": 0.689, "250 K": 0.782, "300 K": 0.848, "400 K": 0.929, "500 K": 0.974, "600 K": 1.0}}, "dielectric_response": {"method": "Perturbation theory in r²SCAN+rVV10 by our DFT code, on a shifted 2×2×2 mesh, with the ions' part from the harmonic modes at Γ. One soft mode can dominate that part in a cell.", "known_error": "These weren't themselves checked against measurements. In 356 oxide cells both constants were a median 2% above those of a method in VASP, whose static constant erred by about 25% against measured oxides. That one was 1.6 to 1.8 times too high for five of nine films with much La or Zr, and only 0.4 to 0.6 of the four highest measured constants, those of Nb₂O₅, SrTa₂O₆, LaLuO₃ and a bismuth borate.", "electronic_dielectric_constant": 4.42, "static_dielectric_constant": 20.5, "mean_born_charges_e": {"Hf": 5.04, "Mg": 2.09, "O": -2.51, "Sc": 3.76}}, "notes_on_the_results": {"remarks": ["3 of the 6 melts showed Bragg peaks at first, and ended amorphous only when cooled again, faster."]}, "run_times": ["r²SCAN+rVV10 relaxation, perturbation theory with a field and Allen–Feldman sums in our DFT code (101 atoms): 956 s on 16 vCPUs (AMD EPYC)."]}